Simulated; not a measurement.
{"material": "amorphous SiO₂/largely crystalline HfO₂ with an oxide layer of Pm", "family": "dipole layers between amorphous silica and largely crystalline hafnia", "design": {"dopant": "Pm", "codopant": null, "share": 50}, "added_cations_1e14_per_cm2": {"Pm": 7.26}, "method": "Learned potentials made this structure. NEP89 quenched the two films, and PET-MAD relaxed them, and then, with every mass set to 25 u, melted the middle of the stack at 5000 K, held it at 3200 K for 4.5 ps, cooled it to 1400 K in 9 ps and then to 100 K, and relaxed it. r²SCAN in our DFT code at 500 eV (PAW, Γ point, dipole correction) then relaxed it for up to 12 steps, towards 0.12 eV/Å. Atoms tagged 0 stayed where the potentials put them, and those tagged 2 moved as one body. The undoped stacks' and crystalline oxides' values were calculated beforehand in our DFT code, with the same PAW files. A threshold shift is the vacuum step of a blank, which is the same stack with a layer of HfO₂, less this stack's. The learned potential is poor for open 4f shells, so it melted La in place of Pm, and only the DFT relaxation tells the two apart. There Pm is trivalent, with its 4f electrons held in the core, so their levels are left out of the gap.", "check_against_measurements": "This method missed its check: for six elements, differences between mean shifts were 0.32 V off, where 0.25 was allowed and predicting no change gives 0.44. That supports a large change's direction, and not its size. The other quantities are unchecked. No measured shift was compared for Pm.", "limits": "There is no silicon channel, gate metal or fixed charge, and the layer was put at the interface by hand. The potentials have no explicit long-range electrostatics. PET-MAD's energies favour large dipoles more than r²SCAN's do, so it probably exaggerates differences between layers. The slab's free faces can set its gap. The melt's height is fixed by an assumed volume for each oxide, which the added thickness mostly repeats.", "note": "This is one small glass. Its step scatters from glass to glass by 0.6 to 1.2 V, depending on the layer, so only the mean of many is a prediction. A state's shares are as our DFT code divides it among the atoms, and another division would give other shares.", "caution": "Some of these results are doubtful; see the notes after them.", "zero_of_the_shifts": "The blank only adds HfO₂ to HfO₂, which should shift nothing, yet its vacuum step lies 0.26 ± 0.05 V from that of the stack with no layer, for an unknown cause. So the zero of these shifts is unsure by about that much, and those from the blank were mostly more negative than the measured ones.", "threshold_shift_of_all_cells_V": {"mean": -0.532, "standard_error": 0.08, "cells": 127, "mean_from_the_stack_with_no_layer": -0.267}, "r2SCAN": {"vacuum_step_hafnia_less_silica_eV": -0.737, "slab_gap_eV": 4.024, "highest_filled_state_shares": {"Si": 0.0, "O": 0.95, "Hf": 0.05, "Pm": 0.0}, "lowest_empty_state_shares": {"Si": 0.03, "O": 0.42, "Hf": 0.04, "Pm": 0.52}, "threshold_shift_V": -1.058, "largest_force_left_eV_per_angstrom": 0.95, "dopants": {"Pm": {"effective_coordination_number": 5.36, "oxygen_bond_angstrom": 2.362, "share_of_its_oxygens_on_Si": 0.43, "share_of_its_oxygens_on_Hf": 0.53}}, "Si_O_Si_bridges": 43, "oxygens_on_one_Si": 10, "O_O_bonds": 0}, "structure_from_the_learned_potentials": {"cell_angstrom": [10.5, 10.5, 29.0], "elements": "Si O O Si O O Si O O O O O O O O O O O Si Si O Si O O O O Si Si O O Si O O Si Si O Si O Si Si O O O O Si Si O O O O O O O Si Si O O O Si Si Si O O Si O O O Si O O O Si O O O O Hf O O O O Hf O O O O Hf O O O O O O Hf O Hf O O Hf O O O O Hf Hf Hf Hf Hf O Hf Hf Hf Hf O Hf Hf Hf O Hf O O O O Hf O Hf O O O O O O O O O O Hf O O Hf O Hf O O Pm Pm Pm Pm Pm O O O O O O O O O Pm O Pm Pm O O", "tags": "00100110100011011001000010011011101100100111100001101101110010010111010111121121111211222212122221221222112121112122112211122111221212221122211211111111111111111111", "positions_angstrom": [[9.808, 4.388, 5.85], [6.827, 3.411, 7.643], [10.319, 6.965, 11.918], [0.954, 9.727, 6.297], [6.502, 7.398, 5.301], [4.834, 6.812, 9.807], [2.98, 4.464, 8.97], [2.878, 5.903, 8.206], [8.65, 7.345, 9.696], [0.759, 0.532, 5.311], [5.803, 4.938, 5.853], [9.678, 7.114, 7.305], [8.619, 4.095, 12.297], [5.503, 2.635, 12.408], [9.866, 4.404, 7.464], [3.106, 8.445, 8.905], [9.699, 1.709, 11.854], [4.779, 7.23, 7.138], [6.358, 0.833, 6.285], [8.811, 0.582, 11.057], [8.28, 4.0, 5.455], [10.03, 7.358, 5.742], [0.396, 3.266, 5.357], [7.738, 0.859, 7.184], [6.371, 4.612, 9.961], [0.888, 8.255, 5.616], [6.811, 3.658, 6.047], [10.218, 7.13, 10.3], [2.353, 9.913, 11.047], [4.859, 0.7, 7.001], [0.074, 4.326, 8.91], [2.713, 7.34, 11.223], [7.77, 7.696, 13.205], [3.263, 0.778, 7.435], [5.86, 3.496, 8.944], [3.22, 4.85, 10.573], [3.914, 7.117, 8.481], [10.159, 9.804, 7.319], [5.823, 1.577, 11.241], [6.037, 6.415, 6.496], [4.265, 3.652, 8.462], [0.832, 3.825, 12.319], [5.879, 2.07, 9.701], [1.58, 3.725, 8.767], [3.925, 6.268, 11.066], [0.844, 1.93, 6.162], [7.196, 6.24, 7.655], [6.655, 10.052, 5.304], [10.175, 5.834, 5.175], [2.743, 2.004, 11.363], [0.241, 5.802, 9.577], [2.39, 1.992, 6.725], [0.644, 8.366, 9.861], [3.256, 0.711, 10.633], [7.415, 8.677, 5.698], [8.984, 9.612, 11.714], [9.771, 3.488, 10.02], [3.208, 0.871, 9.03], [9.21, 0.554, 7.831], [8.287, 7.394, 8.073], [9.96, 3.36, 11.663], [6.299, 2.237, 5.44], [8.869, 8.301, 5.054], [2.2, 8.539, 10.244], [10.222, 1.77, 7.362], [10.437, 6.215, 14.526], [7.31, 1.0, 11.542], [8.624, 9.084, 13.247], [7.6, 8.695, 7.34], [9.037, 0.496, 9.454], [2.43, 9.941, 6.965], [0.39, 7.34, 13.449], [5.813, 6.512, 16.145], [2.856, 7.654, 19.651], [6.083, 5.209, 20.247], [6.158, 8.94, 23.935], [6.332, 8.228, 17.079], [6.098, 1.828, 18.693], [2.66, 8.942, 23.937], [9.536, 1.012, 18.192], [8.102, 5.04, 17.699], [2.906, 1.61, 16.782], [4.156, 0.066, 17.924], [4.405, 6.537, 21.932], [3.985, 5.153, 17.973], [6.461, 4.28, 14.754], [4.403, 2.539, 23.509], [9.656, 6.501, 23.894], [0.906, 9.261, 22.124], [2.656, 3.688, 23.946], [1.02, 5.614, 18.113], [6.154, 1.246, 23.88], [0.717, 2.875, 19.352], [2.657, 10.376, 22.403], [0.899, 1.291, 21.924], [6.158, 10.377, 22.407], [4.402, 1.286, 21.923], [0.635, 8.445, 18.73], [9.658, 10.381, 22.41], [9.658, 8.944, 23.941], [9.733, 5.569, 20.245], [4.408, 9.259, 22.118], [7.907, 1.29, 21.927], [4.408, 7.793, 23.513], [0.691, 0.945, 19.619], [7.969, 4.842, 19.625], [0.904, 2.539, 23.514], [2.537, 9.126, 18.309], [6.151, 3.688, 23.936], [2.243, 4.015, 18.717], [0.92, 6.761, 19.778], [5.029, 4.61, 16.08], [7.909, 7.793, 23.514], [9.582, 0.022, 20.372], [6.155, 5.128, 22.412], [2.655, 5.128, 22.419], [4.449, 6.315, 19.666], [5.45, 7.719, 18.768], [0.907, 7.795, 23.518], [9.655, 1.248, 23.884], [8.226, 7.936, 16.537], [2.606, 0.032, 20.159], [6.17, 10.494, 20.36], [9.657, 5.131, 22.42], [7.91, 6.539, 21.931], [6.071, 0.916, 16.892], [1.814, 3.295, 16.778], [7.761, 1.581, 16.176], [7.907, 4.013, 22.126], [7.911, 9.262, 22.121], [2.58, 5.251, 20.296], [2.657, 6.5, 23.89], [8.324, 2.935, 19.549], [2.652, 1.246, 23.874], [0.906, 4.014, 22.132], [6.16, 6.497, 23.884], [7.873, 0.952, 19.613], [7.292, 10.044, 17.921], [4.402, 4.01, 22.121], [7.905, 2.542, 23.513], [9.654, 3.69, 23.946], [4.51, 1.004, 19.758], [1.511, 0.387, 17.749], [0.903, 6.542, 21.936], [8.172, 5.871, 15.282], [1.825, 6.089, 15.908], [9.268, 9.95, 16.449], [7.732, 2.413, 13.93], [9.598, 3.171, 17.273], [8.196, 10.307, 14.209], [5.56, 9.64, 15.842], [3.489, 4.833, 14.948], [2.798, 8.251, 16.526], [9.188, 3.738, 15.195], [3.414, 2.426, 18.849], [2.787, 0.614, 15.089], [1.958, 7.544, 13.812], [4.754, 0.327, 11.215], [3.12, 3.614, 12.776], [4.789, 5.937, 12.345], [7.11, 5.774, 11.652], [3.59, 9.178, 14.527], [10.129, 8.727, 13.883], [4.762, 2.453, 16.295]]}, "structure_after_r2SCAN": {"cell_angstrom": [10.5, 10.5, 29.0], "elements": "Si O O Si O O Si O O O O O O O O O O O Si Si O Si O O O O Si Si O O Si O O Si Si O Si O Si Si O O O O Si Si O O O O O O O Si Si O O O Si Si Si O O Si O O O Si O O O Si O O O O Hf O O O O Hf O O O O Hf O O O O O O Hf O Hf O O Hf O O O O Hf Hf Hf Hf Hf O Hf Hf Hf Hf O Hf Hf Hf O Hf O O O O Hf O Hf O O O O O O O O O O Hf O O Hf O Hf O O Pm Pm Pm Pm Pm O O O O O O O O O Pm O Pm Pm O O", "tags": "00100110100011011001000010011011101100100111100001101101110010010111010111121121111211222212122221221222112121112122112211122111221212221122211211111111111111111111", "positions_angstrom": [[9.808, 4.388, 5.85], [6.827, 3.411, 7.643], [9.688, 6.335, 11.754], [0.954, 9.727, 6.297], [6.502, 7.398, 5.301], [4.824, 6.796, 9.814], [2.968, 4.464, 8.953], [2.878, 5.903, 8.206], [8.623, 7.318, 9.655], [0.759, 0.532, 5.311], [5.803, 4.938, 5.853], [9.678, 7.114, 7.305], [8.37, 3.643, 12.322], [5.464, 2.442, 12.315], [9.866, 4.404, 7.464], [2.964, 8.319, 9.018], [9.702, 1.483, 11.784], [4.779, 7.23, 7.138], [6.358, 0.833, 6.285], [8.78, 0.407, 11.02], [8.28, 4.0, 5.455], [10.03, 7.358, 5.742], [0.396, 3.266, 5.357], [7.738, 0.859, 7.184], [6.304, 4.592, 9.965], [0.888, 8.255, 5.616], [6.811, 3.658, 6.047], [10.091, 6.922, 10.311], [2.252, 9.917, 10.999], [4.859, 0.7, 7.001], [0.081, 4.267, 8.919], [2.959, 7.415, 11.512], [7.373, 7.624, 12.695], [3.263, 0.778, 7.435], [5.859, 3.481, 8.94], [3.134, 4.903, 10.566], [3.914, 7.117, 8.481], [10.159, 9.804, 7.319], [5.8, 1.429, 11.119], [6.037, 6.415, 6.496], [4.265, 3.652, 8.462], [0.62, 3.572, 12.669], [5.933, 2.009, 9.623], [1.589, 3.678, 8.753], [4.011, 6.221, 11.104], [0.844, 1.93, 6.162], [7.196, 6.24, 7.655], [6.655, 10.052, 5.304], [10.175, 5.834, 5.175], [2.683, 1.962, 11.301], [0.286, 5.781, 9.46], [2.39, 1.992, 6.725], [0.635, 8.092, 10.38], [3.2, 0.659, 10.601], [7.415, 8.677, 5.698], [8.98, 9.438, 11.635], [9.825, 3.507, 10.132], [3.162, 0.873, 9.006], [9.21, 0.554, 7.831], [8.287, 7.394, 8.073], [9.836, 3.133, 11.784], [6.299, 2.237, 5.44], [8.869, 8.301, 5.054], [2.206, 8.431, 10.45], [10.222, 1.77, 7.362], [9.236, 5.609, 14.28], [7.257, 0.786, 11.513], [8.425, 8.771, 13.029], [7.6, 8.695, 7.34], [9.002, 0.412, 9.424], [2.43, 9.941, 6.965], [-0.342, 6.553, 13.353], [4.955, 5.476, 15.968], [1.775, 6.355, 19.273], [4.988, 3.902, 19.938], [5.095, 7.601, 23.567], [5.446, 7.206, 16.93], [5.038, 0.575, 18.364], [1.597, 7.603, 23.569], [8.587, -0.098, 17.914], [7.128, 3.91, 17.501], [1.97, 0.259, 16.4], [3.097, -1.312, 17.555], [3.341, 5.198, 21.565], [3.16, 3.827, 17.778], [5.834, 3.209, 14.864], [3.34, 1.2, 23.141], [8.593, 5.162, 23.526], [-0.157, 7.922, 21.756], [1.593, 2.348, 23.578], [0.028, 4.241, 17.619], [5.091, -0.093, 23.512], [-0.214, 1.64, 18.979], [1.594, 9.038, 22.035], [-0.164, -0.048, 21.556], [5.095, 9.038, 22.039], [3.339, -0.053, 21.555], [-0.476, 7.068, 18.299], [8.594, 9.042, 22.042], [8.595, 7.605, 23.574], [8.721, 4.216, 19.894], [3.344, 7.92, 21.75], [6.844, -0.049, 21.56], [3.345, 6.454, 23.145], [-0.292, -0.302, 19.289], [6.876, 3.637, 19.404], [-0.159, 1.2, 23.146], [1.41, 7.74, 17.866], [5.088, 2.349, 23.568], [1.372, 2.741, 18.278], [-0.127, 5.378, 19.329], [4.214, 3.528, 15.977], [6.846, 6.454, 23.146], [8.558, -1.244, 19.999], [5.092, 3.788, 22.045], [1.592, 3.789, 22.051], [3.424, 5.131, 19.38], [4.505, 6.52, 18.558], [-0.156, 6.456, 23.151], [8.591, -0.091, 23.516], [7.351, 6.896, 16.422], [1.537, -1.294, 19.806], [5.152, 9.192, 19.985], [8.593, 3.792, 22.052], [6.847, 5.2, 21.564], [5.234, -0.099, 16.492], [0.91, 2.0, 16.352], [6.876, 0.823, 16.0], [6.844, 2.674, 21.759], [6.847, 7.923, 21.753], [1.519, 3.944, 19.91], [1.594, 5.161, 23.522], [7.26, 1.742, 19.215], [1.589, -0.093, 23.507], [-0.158, 2.675, 21.764], [5.096, 5.158, 23.516], [6.846, -0.261, 19.307], [6.424, 9.006, 17.6], [3.339, 2.671, 21.754], [6.842, 1.202, 23.146], [8.591, 2.351, 23.578], [3.453, -0.394, 19.359], [0.413, -0.956, 17.33], [-0.161, 5.203, 21.568], [7.336, 4.855, 15.485], [0.478, 4.175, 15.176], [8.543, 8.833, 16.343], [7.372, 1.783, 13.874], [8.685, 2.078, 17.265], [8.033, 9.862, 14.158], [4.765, 8.526, 15.553], [2.761, 3.785, 14.754], [1.736, 6.71, 16.249], [8.89, 3.055, 15.209], [2.37, 1.054, 18.501], [1.941, -0.856, 14.848], [1.197, 6.214, 13.577], [4.71, 0.225, 11.041], [3.171, 3.618, 12.559], [4.8, 5.686, 12.369], [7.176, 5.516, 11.722], [2.739, 7.669, 14.498], [9.792, 8.097, 13.711], [3.782, 1.277, 15.983]]}, "notes_on_the_results": {"known_limit": "Where our DFT code holds a lanthanide's 4f shell in the core, it uses pslibrary's PAW files with an added f projector. That projector was set by agreement with VASP, so a repeat in VASP isn't wholly independent. "}, "run_times": ["melt and quench of 2 cells with the learned potential PET-MAD, 64 runs (164 atoms): 2,072 to 5,028 s each on 4 vCPUs (AMD EPYC, Intel Xeon).", "r²SCAN relaxation in our DFT code, 128 runs (164 atoms): 156 to 1,005 s each on 16 vCPUs (AMD EPYC, Intel Xeon).", "HSE06 single point in our DFT code, 4 runs (164 atoms): 430 to 716 s each on 16 vCPUs (AMD EPYC, Intel Xeon)."]}